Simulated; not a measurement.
{"title": "Diffusion of Bi through hexagonal VN, by V vacancies", "series": ["Bi in conducting nitrides, on a metal's site", "Guests in hexagonal VN, on the V site"], "method": "Plane-wave PAW DFT in our DFT code, in a neutral periodic cell of the ideal crystal, of fixed size, at 0 K, with no zero-point energy or spin–orbit coupling. The learned potential PET-OMat-S 1.0 proposed starting structures, and gives none of the values. r²SCAN relaxed them with quicker settings: a 2×2×2 k-mesh, a smearing of 0.2 eV, coarser grids, larger cores for a host's late metals, and plane waves that fade out around 390 eV. r²SCAN's energies are single points at those structures, on a 6×6×6 mesh (interpolated from a coarser one) with that cutoff at 510 eV and a search for lower electronic and magnetic states, and are extrapolated from a smearing of 0.1 eV to none. PBEsol, RPBE and optB86b-vdW gave single points on the coarse mesh, with spin only where r²SCAN has moments and with those structures stretched to each one's own lattice, and take r²SCAN's correction for the mesh.", "search": "The potential found 10 forms and tried 39 paths between them. r²SCAN then made 10 relaxations, screened the saddles that could matter by single points, and made 6 climbing-image elastic bands, from bent starts. No saddle's vibrations were calculated. The search allows one vacancy, within 4.8 Å of the guest, and at most one host atom on a wrong site, so it leaves out clusters of vacancies. This is diffusion through the perfect lattice, while in a real film grain boundaries are often much faster.", "definitions": "The migration barrier is the highest saddle of the lowest path found on which the guest can travel without end, over the defect's lowest form. The pair has to travel as a whole, so the vacancy must also get round the guest, or leave it and come back. A binding energy is positive where the two attract. The activation energies are the highest saddle over the lone guest on its site, with and without the cost of making the vacancy, and hold at low temperature while few guests are paired. But where a vacancy costs less than the binding energy, most guests on these sites are paired in equilibrium, so the one with equilibrium vacancies counts from the pair, and equals the migration barrier. Clusters aren't allowed for. A guest that prefers another sort of site has to pay that difference too. A removed host atom goes to a reservoir at either of two limits. Each is where the host meets that pure element (body-centred cubic V; N₂ gas) or, if that comes first, where the other element's vacancies cost nothing. Each method has its own limits, which are named as in r²SCAN. These are outer bounds, which ignore antisites, the host's other compounds and any that the guest would form. A relaxation volume is by how much the defect would swell the crystal at a fixed shape (which the bulk modulus also assumes), and directions are on the conventional cell's three axes.", "known_errors": "Against measurements, the main method's activation energies with equilibrium vacancies, taken at a pure element's chemical potential or midway between the two and not at these records' narrower limits, were 51% off on average (2.25 eV, and at worst 101% too high, for Mo in MoSi₂) for 10 cases in TiC, ZrC, NbC, NiAl, MoSi₂, TiSi₂, CoSi₂ and TiN, and 9 were too high. That misses our mark for the values. The other functionals erred alike. The cell's size and the search's limits explain a part. The rest, which wasn't tested, is probably that real samples are off stoichiometry, and diffuse by clusters of defects or along boundaries. So diffusion in a real film may be many decades faster. The barrier wasn't checked apart from the other terms. In tests, a final mesh 1.6 times as dense moved 9 barriers by 0.01 eV on average (0.4% of their size, and 0.03 eV at most), and 21 vacancies' formation energies by 0.03 eV on average (1.4% of their size, and 0.13 eV at most). Cells of twice the size moved 14 barriers by 0.09 eV on average (3.0% of their size, and 0.39 eV at most), and 12 vacancies' formation energies by 0.07 eV on average (2.3% of their size, and 0.29 eV at most). VASP in our DFT code's place moved 7 barriers by 0.01 eV on average (0.3% of their size, and 0.02 eV at most), and 4 vacancies' formation energies by 0.01 eV on average (0.3% of their size, and 0.02 eV at most). The search can miss a lower path or form. Of 53 routes that a test searched again, twice as hard and with other potentials, 4 ended with a saddle or a resting form over 0.1 eV lower, and 2 with one that much higher, by up to 23% of the barrier. Binding energies are less sure in proportion. The denser mesh moved 7 of them by 0.03 eV on average (9% of their size, and 0.06 eV at most), and the larger cells moved 10 by 0.04 eV (10%, and 0.14 eV at most).", "doubts": ["Some of these results are doubtful; see the notes after them."], "host": {"name": "hexagonal VN", "structure": "WC type", "space_group": "P-6m2 (187)", "r²SCAN lattice constants, Å": [2.728, 2.728, 2.633], "r²SCAN bulk modulus, GPa": 359, "supercell": "128 sites, at least 10.53 Å from their images", "formation energy, eV per atom": {"r²SCAN": -1.35, "PBEsol": -1.38, "RPBE": -0.97, "optB86b-vdW": -1.37}, "r²SCAN mean Bader charges, e": {"V": 1.49, "N": -1.49}, "r²SCAN chemical potentials, in eV from the pure elements'": {"V-rich": {"V": 0.0, "N": -2.71}, "N-rich": {"V": -2.71, "N": 0.0}}}, "values": {"migration barrier, eV": {"r²SCAN": 3.02, "PBEsol": 3.21, "RPBE": 2.92, "optB86b-vdW": 3.07}, "vacancy's formation energy, eV": {"against pure V": {"r²SCAN": 4.66, "PBEsol": 4.79, "RPBE": 4.03, "optB86b-vdW": 4.69}, "V-rich": {"r²SCAN": 4.66, "PBEsol": 4.79, "RPBE": 4.03, "optB86b-vdW": 4.69}, "N-rich": {"r²SCAN": 1.95, "PBEsol": 2.03, "RPBE": 2.08, "optB86b-vdW": 1.96}}, "activation energy with equilibrium vacancies, eV": {"V-rich": {"r²SCAN": 6.52, "PBEsol": 6.86, "RPBE": 5.84, "optB86b-vdW": 6.64}, "N-rich": {"r²SCAN": 3.81, "PBEsol": 4.1, "RPBE": 3.9, "optB86b-vdW": 3.9}}, "binding energy of the lowest pair, eV": {"r²SCAN": 1.15, "PBEsol": 1.14, "RPBE": 1.1, "optB86b-vdW": 1.12}, "activation energy at a fixed concentration of vacancies, eV": {"r²SCAN": 1.87, "PBEsol": 2.07, "RPBE": 1.81, "optB86b-vdW": 1.95}, "r²SCAN binding energy of a pair 4.72 Å apart, partly with the quicker settings, eV": -0.05, "the path's highest hop that moves the guest": {"in which": "the guest moves 2.43 Å", "its top over the lowest pair, eV": {"r²SCAN": 1.47, "PBEsol": 1.67, "RPBE": 1.52, "optB86b-vdW": 1.6}}, "directions": "That barrier is for travel within the (0 0 1) plane or any equivalent. A vacancy that goes further than 4.8 Å from the guest wasn't tried, and might open more directions at that barrier.", "migration barrier in all three dimensions (an upper bound), eV": {"r²SCAN": 3.41, "PBEsol": 3.41, "RPBE": 3.04, "optB86b-vdW": 3.33}, "agreement": "r²SCAN, PBEsol, RPBE and optB86b-vdW put the migration barrier from 2.92 to 3.21 eV, a spread of 10% of r²SCAN's value."}, "rates": {"about": "Each is log₁₀ of a rate in s⁻¹, as ν exp(−E/kT) with that functional's energy. ν is 5.5 THz, the frequency in a sine-shaped well of the limiting hop's r²SCAN height, length and mass. That leaves out the entropy and the number of equivalent hops, which can add two or more decades, and an error of 0.1 eV is 0.75 decades at 400 °C.", "one pair's passages over the highest saddle": {"100 °C": {"r²SCAN": -28.0, "PBEsol": -30.6, "RPBE": -26.7, "optB86b-vdW": -28.7}, "400 °C": {"r²SCAN": -9.8, "PBEsol": -11.3, "RPBE": -9.1, "optB86b-vdW": -10.2}, "800 °C": {"r²SCAN": -1.4, "PBEsol": -2.3, "RPBE": -1.0, "optB86b-vdW": -1.7}}}, "the lowest form, in r²SCAN": {"form": "The guest is on a site of V, 0.26 Å from its centre. Empty site: V (2.4 Å from the guest).", "guest's nearest atoms' distances, Å": {"N": [2.18, 2.19, 2.19, 2.37, 2.37, 2.37], "V": [2.8, 2.8, 2.8, 2.8, 2.8, 2.8]}, "guest's Bader charge, e": 1.41, "guest's Bader volume, Å³": 14.4, "guest's moment, μB": 0.0, "relaxation volume, Å³": 10.6, "atoms around the guest (x y z from it, Å)": "N -1.61 -0.93 1.15; N 0.00 1.86 1.15; N 1.61 -0.93 1.15; N 0.00 1.67 -1.68; N 1.45 -0.84 -1.68; N -1.45 -0.84 -1.68; V -1.38 2.42 -0.26; V 1.38 2.42 -0.26; V -2.78 -0.01 -0.26; V 2.78 -0.01 -0.26; V -1.40 -2.41 -0.26; V 1.40 -2.41 -0.26; V 0.00 0.00 -2.93; N 2.72 1.57 1.07; N 0.00 -3.14 1.07; N -2.72 1.57 1.07"}, "the highest saddle, in r²SCAN": {"on a hop in which": "an atom of V moves 2.79 Å", "that atom's nearest atoms' distances, Å": {"N": [1.91, 1.91, 2.14, 2.14, 2.45, 2.45], "V": [2.23]}, "guest's nearest atoms' distances, Å": {"N": [2.23, 2.23, 2.24, 2.24, 2.27, 2.27], "V": [2.7, 2.73, 2.73, 2.77, 2.78, 2.79, 2.8]}, "guest's Bader charge, e": 1.43, "guest's Bader volume, Å³": 14.2, "guest's moment, μB": 0.04, "relaxation volume, Å³": 13.9, "atoms around the guest (x y z from it, Å)": "N 0.01 1.70 1.45; N 0.01 1.70 -1.45; N -1.47 -0.87 1.45; N -1.47 -0.87 -1.45; N 1.41 -0.83 1.57; N 1.41 -0.83 -1.57; V 2.19 -1.58 0.00; V -0.01 -0.01 2.73; V -0.01 -0.01 -2.73; V -1.39 2.39 0.00; V -2.78 -0.01 0.00; V 1.42 2.40 0.00; V -1.37 -2.44 0.00; N -2.74 1.57 1.31; N -2.74 1.57 -1.31; N 2.72 1.64 1.37; N 2.72 1.64 -1.37; N -0.07 -3.19 1.38; N -0.07 -3.19 -1.38"}, "path": {"about": "Energies here are r²SCAN's with the quicker settings, over form A, which is the lowest with the final ones. These hops can be repeated without end, and each round advances the guest by 2.36 Å along [1 2 0] on average.", "forms": {"A": {"energy, eV": 0.0, "form": "The guest is on a site of V, 0.26 Å from its centre. Empty site: V (2.4 Å from the guest)."}, "B": {"energy, eV": 0.55, "form": "The guest is on a site of V, 0.15 Å from its centre. Empty site: V (2.6 Å from the guest)."}, "C": {"energy, eV": 1.2, "form": "The guest is on a site of V, 0.0 Å from its centre. Empty site: V (4.7 Å from the guest)."}}, "hops": [{"from": "B", "to": "C", "in which": "an atom of V moves 2.62 Å", "top, eV": 3.06}, {"from": "C", "to": "B", "in which": "an atom of V moves 2.62 Å", "top, eV": 3.06}, {"from": "B", "to": "B", "in which": "the guest moves 2.43 Å", "top, eV": 1.63}, {"from": "B", "to": "B", "in which": "an atom of V moves 2.79 Å", "top, eV": 3.07}]}, "notes_on_the_results": {"doubts": ["The final run for another saddle fell 0.10 eV into another electronic or magnetic state, and the atoms weren't relaxed again."]}, "run_times": ["r²SCAN relaxation of the perfect supercell, in our DFT code (128 atoms): 50 s on 16 vCPUs (AMD EPYC).", "r²SCAN single points at the full cutoff, on the fine mesh with a search for lower electronic states, and on the coarse mesh, in our DFT code, 2 runs (127 to 128 atoms): 379 to 614 s each on 32 vCPUs (AMD EPYC).", "single points in PBEsol, RPBE, optB86b-vdW, in our DFT code, 2 runs (127 to 128 atoms): 97 to 128 s each on 8 vCPUs (AMD EPYC).", "relaxations of a reference crystal or molecule in each functional, in our DFT code, 8 runs (1 to 6 atoms): 8 to 62 s each on 8 vCPUs (AMD EPYC).", "a search for forms and paths with the learned potential PET-OMat-S 1.0, which only proposes structures (127 atoms): 618 s on 8 vCPUs (AMD EPYC).", "a stretch of the search for the lowest path, which is many r²SCAN relaxations and elastic bands, in our DFT code (127 atoms): 123 s on one H100.", "r²SCAN single points at the full cutoff, on the fine mesh with a search for lower electronic states, and on the coarse mesh, in our DFT code, 7 runs (127 to 128 atoms): 33 to 152 s each on one H100.", "single points in PBEsol, RPBE, optB86b-vdW, in our DFT code, 2 runs (127 to 128 atoms): 11 to 207 s each on one H100.", "a search for single sites' forms with the learned potential PET-OMat-S 1.0, which only proposes structures, 2 runs (127 to 128 atoms): 66 to 734 s each on 4 vCPUs (AMD EPYC).", "r²SCAN relaxations of one site, in our DFT code, 2 runs (127 to 128 atoms): 66 to 108 s each on 8 vCPUs (AMD EPYC, AMD EPYC 9755)."]}